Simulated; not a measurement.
{"formula": "FeRu3Ir4", "space_group": "C2/m", "property": "plasma frequency and Fermi velocity", "method": {"name": "r²SCAN", "program": "The DFT code and BoltzTraP2 26.3.1", "known_error": "In our tests on 28 metals, its plasma frequencies missed the measured ones by 13% in the median and were mostly too high, most of all in the magnets Fe and FeSn, at 1.7 and 2.6 times the measured."}, "notes": ["The sums over the Fermi surface are at 300 K, without spin–orbit coupling. The plasma frequency is Drude's, unscreened. All electrons are taken to have one mean free path λ, which isn't calculated. Correlations that make electrons heavier are left out.", "These are the figures of the magnetic order that is given, and can change much with that order.", "The remaining notes are on the crystal's structure and ground state.", "r²SCAN puts the magnetic metals Cr, Fe and Co too low in energy beside many of their compounds, so one that has been made can seem unstable, most of all where that element is among its competing phases.", "r²SCAN can give a metal moments that are too large, or that the real one lacks, and can choose the wrong order."], "caution": "Some of these results are doubtful; see the notes after them.", "structure": {"cell": {"a": 17.651, "b": 2.694, "c": 4.644, "beta": 94.79}, "sites": [["Fe", "2a", 0, 0, 0], ["Ru", "2d", 0, 0.5, 0.5], ["Ru", "4i", 0.2483, 0, 0.7524], ["Ir", "4i", 0.1246, 0, 0.3777], ["Ir", "4i", 0.3751, 0, 0.1237]], "relaxed_in": "r²SCAN", "starting_structure": "a calculated one from the Alexandria database"}, "values": {"plasma_frequency_eV": 5.56, "rms_fermi_velocity_1e5_m_per_s": 4.3, "resistivity_times_mean_free_path_1e-16_ohm_m2": 7.66, "lowest_plasma_frequency_eV": 4.06, "highest_plasma_frequency_eV": 7.23, "resistivity_times_mean_free_path_along_best_axis_1e-16_ohm_m2": 5.02, "resistivity_times_mean_free_path_along_worst_axis_1e-16_ohm_m2": 11.7}, "ground_state": {"method": "r²SCAN", "program": "dft", "energy_above_hull_meV_per_atom": 74, "magnetic_order": "antiferromagnetic"}, "notes_on_the_results": {"notes": ["The plasma frequency is 7.23 eV along b, 4.89 at 11° from c and 4.06 at 11° from the normal to the bc plane, with a root mean square of 5.56. On their own k-mesh, these sums have 0.88 states per eV and atom at the Fermi level.", "The resistivity times λ is 5.02 × 10⁻¹⁶ Ω m² along b, 9.35 at 12° from c and 11.7 at 12° from the normal to the bc plane, with a harmonic mean of 7.66.", "A check of the slopes at some points suggests that the interpolation makes the plasma frequency about 3% too low."]}, "run_times": {"this_property": ["r²SCAN single point with band energies, 86 runs (16 atoms, 480 k-points, spin-polarised): from 45 s (bands at 328 k-points) to 3.5 min (bands at 318 k-points) on 16 vCPUs, summing to 1.8 h.", "BoltzTraP2, band interpolation and Boltzmann transport, 4 runs (16 atoms, 40 bands): from 9 s (111 irreducible k-points) to 29 s (2,029 irreducible k-points) on 4 vCPUs (AMD EPYC), summing to 65 s.", "BoltzTraP2, band interpolation and Boltzmann transport, 2 runs (16 atoms, 40 bands): 1.7 min (5,738 irreducible k-points) and 25 min (16,729 irreducible k-points) on 32 vCPUs (AMD EPYC).", "Together these used 44 vCPU-hours."]}}